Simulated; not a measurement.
{"formula": "Co6AlGe", "space_group": "P4/mmm", "property": "magnetocrystalline anisotropy and orbital moments", "method": {"name": "r²SCAN with spin–orbit coupling, in the projected form, by second variation, summed by tetrahedra, without the spins' canting", "program": "dft", "known_error": "On 20 ferromagnetic metals in our tests, given their measured structures and orders, it had the measured easy direction for 16 and the anisotropy constant within a factor of two for 10, but another order can reverse its sign. r²SCAN has no unique form for spins that can tilt. On 60 random magnets with small cells, in the DFT code but with smearing, older PAW data and coarser k-meshes, the spin–orbit part in its multicollinear form, which we trust less, differed from the projected form's by a median of 21%, and had the other sign for 6."}, "notes": ["The anisotropy field is 2K/M, the magnetic hardness is √(K/μ₀M²), and the bound on the energy product is for a coercivity as large as that field.", "The anisotropy is for 0 K, and includes the dipolar energy. We haven't tested the orbital moments against measurements.", "An element's sites are numbered as they come in the structure.", "The remaining notes are on the crystal's structure and ground state.", "r²SCAN puts the magnetic metals Cr, Fe and Co too low in energy beside many of their compounds, so one that has been made can seem unstable, most of all where that element is among its competing phases.", "r²SCAN can give a metal moments that are too large, or that the real one lacks, and can choose the wrong order."], "values": {"anisotropy_constant_MJ_per_m3": 0.051, "anisotropy_energy_meV_per_magnetic_atom": 0.0048, "easy_axis": "c", "direction_is_clear_of_the_k_point_error": true, "anisotropy_field_T": 0.11, "magnetic_hardness_parameter": 0.21, "bound_on_the_energy_product_kJ_per_m3": 93, "spin_magnetisation_T": 1.18, "orbital_moments_μB": {"spins along c": {"Co1": 0.093, "Co2": 0.08, "Co3": 0.044, "Al": -0.003}, "spins along a": {"Co1": 0.082, "Co2": 0.095, "Co3": 0.044, "Al": -0.002}}}, "structure": {"cell": {"a": 3.998, "c": 5.657}, "sites": [["Co", "1a", 0, 0, 0], ["Co", "1d", 0.5, 0.5, 0.5], ["Co", "4i", 0, 0.5, 0.247], ["Al", "1b", 0, 0, 0.5], ["Ge", "1c", 0.5, 0.5, 0]], "relaxed_in": "r²SCAN", "starting_structure": "a calculated one from the Open Quantum Materials Database"}, "ground_state": {"method": "r²SCAN", "program": "dft", "energy_above_hull_meV_per_atom": 27, "magnetic_order": "ferromagnetic"}, "notes_on_the_results": {"notes": ["Spin–orbit coupling is added to the collinear state by second variation. In r²SCAN the spin moments within atomic spheres are Co1 1.97, Co2 1.99, Co3 1.49, Al −0.06, Ge −0.03 μB.", "The easy axis is c. Spins at right angles to it, along a, cost 0.0048 meV per magnetic atom more, so K = 0.051 MJ/m³, to within about 0.010 from the k-points and how they are summed.", "In meV per magnetic atom, the energy along a less that along c is made of +0.0066 from spin–orbit coupling in second variation with smearing, −0.0018 from removing the smearing and +0.0000 from the dipolar fields between the atoms (without a sample's shape). Half the change in each element's spin–orbit energy is Co +0.0107, Al +0.0000, Ge −0.0038. That splits what two elements cause together equally between them, and would add up to the first part if second order were exact.", "Orbital moments are means over a site's atoms, projected on orthogonalised (Löwdin) atomic orbitals, in second variation, and positive where parallel to the atom's spin.", "The dipolar part is summed over the spin density of the run without spin–orbit coupling. It leaves out each atom's field on itself, taking an atom to be all the points that lie nearest to it.", "In its projected form, r²SCAN sees the spin density only along the direction that is being tested, so a tilt of the spins away from that direction has no exchange field. Symmetry lets the spins cant when they lie along some of these directions. The projected form leaves out the energy of that canting, which can exceed the whole anisotropy, and reverse its sign.", "The finest k-mesh has 4,000 points. The directions' energies are summed on it by tetrahedra, which have no smearing but converge more slowly with the k-mesh. The density, the spin and orbital moments and the elements' shares have a Gaussian smearing of 0.1 eV. The PAW data and the cutoff, of 561 eV, are the defaults of the DFT code."]}, "run_times": {"this_property": ["r²SCAN single point (8 atoms, 500 k-points, spin-polarised): 19 s on 4 vCPUs (Intel Xeon).", "NumPy and SciPy, dipolar sum over the spin density: 4 s on 4 vCPUs (Intel Xeon).", "r²SCAN single point with force-theorem magnetic anisotropy, continued from the converged state (8 atoms, 500 k-points, 4,000-point k-mesh for the non-self-consistent bands, spin-polarised): 2.2 min on 4 vCPUs (Intel Xeon).", "Together these used 10 vCPU-minutes."]}}